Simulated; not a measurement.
{"subject": "Diffusion of one Cr adatom on Co(0001)", "series": ["Adatoms on Co(0001), in which the adatom changes", "Cr adatoms on metals' close-packed faces, in which the substrate's metal changes"], "substrate": "The cell has Co₆₄ and one adatom, in 10.06 × 10.06 Å at 60°, and is 22.0 Å high. It was cut from the hcp crystal (a = 2.516 Å in RPBE, and r²SCAN+rVV10's c/a of 1.626), with close-packed rows along x, and its lowest 32 atoms are held. In RPBE the slab's moments of over 0.3 μB are all parallel. The clean slab was relaxed in each semilocal method, also from one random shake, which found nothing lower by over 0.02 eV. No other reconstruction was tried, whatever the real face does.", "method": {"RPBE": "Plane-wave PAW in the DFT code, with a cutoff of 420 eV (the middle of a smooth one), 3 × 3 k-points centred on Γ, Gaussian smearing of 0.15 eV extrapolated to zero, and a dipole correction. Spin is collinear, with a free moment. Each site and saddle is converged to 0.03 eV/Å on DFT's own forces, and each saddle's DFT curvature along its path is negative or nearly zero, unless a doubt says otherwise. Forces had an SCF tolerance of 1e-6 eV an atom, which is looser than the default. Each energy had the default, and the program's search for lower electronic states. In a magnetic slab that search keeps the order of the slab's moments.", "r²SCAN+rVV10": "Converged in the same way at its own lattice constant (-2.1%), with a cutoff of 510 eV. RPBE's points didn't give its barriers, so it had a search of its own, from those paths.", "search": "The learned potential PET-OMat-S v1.0.0, corrected to this case's 16 RPBE points, proposed the structures. From 6 unlike places it found 2 sites and traced 2 paths between sites, and 4 exchanges with one surface atom, of which DFT followed the lowest if it came within about 0.6 eV of the hops. Every energy here is DFT's, but which sites a saddle joins, and the stability of each point in other directions, rest on that corrected potential. An exchange that DFT didn't follow can still end far below the adatom's lowest site.", "left_out": "The energies have no zero-point or thermal part, and no spin–orbit coupling. The cell is neutral, and the surface has no defects but those named."}, "known_errors": ["Against 87 measured barriers on flat faces, mostly of metals, r²SCAN+rVV10's median error is 26% (0.08 eV), more often too high than too low, which misses our mark of 20%. Between cases that share an adatom or a substrate and differ by over 0.1 eV, it has the right order in 169 of 186 pairs, with a mean error of 47% of the mean difference. The measurements have errors too, and those of different laboratories sometimes differ severalfold. On the 67 that all three have, the median errors are 25% in r²SCAN+rVV10, 26% in PBEsol and 19% in RPBE.", "Against 26 measured adsorption energies of metal atoms, nearly all on metals, r²SCAN+rVV10's median error is 26% (0.53 eV; always guessing the measured median gives 15%), and it binds too strongly in 21. That misses our mark of 10%.", "A harder search from other starts, begun on another potential, was made for 24 random cases of this sort. It changed none of 31 barriers by over 0.03 eV, and 2 more had a value in only one of the searches. Rearranged structures are only met by chance, and it met one over 0.1 eV below the usual search's lowest in 1 of those cases. In one its lowest site was 1.6 eV (20%) higher.", "In 15 random cases on flat metals, two more layers with a finer k-mesh and more vacuum changed barriers by a mean of 0.01 eV (2% of their mean size) and at most 0.03 eV, and adsorption energies by a mean of 0.04 eV (1% or less of their mean size) and at most 0.14 eV. In 1 case the larger cell gave no barrier. In one more the two cells' lowest sites were unlike structures, 2.8 eV apart.", "In 11 random cases on flat metals, a wider cell changed barriers by a mean of 0.01 eV (3% of their mean size) and at most 0.07 eV, and adsorption energies by a mean of 0.04 eV (1% of their mean size) and at most 0.11 eV. In one more the two cells' lowest sites were unlike structures, 1.1 eV apart."], "meanings": "An adsorption energy is from the clean slab and the free atom, and is negative where the atom binds. A barrier for hopping is the highest saddle on the lowest route that was found from the adatom's lowest site to a copy of it, less that site's energy. A structure counts as rearranged, and not as a site, if an atom of the slab has left its place, or if the adatom lies over 2 Å below where it would touch the slab from above (by covalent radii).", "doubts": ["Some of these results are doubtful; see the notes after them."], "energies_eV": {"barrier for hopping, in the easiest direction": {"RPBE": 0.087, "r²SCAN+rVV10": 0.068}, "adsorption energy": {"RPBE": -2.384, "r²SCAN+rVV10": -2.789}}, "rates_per_second": {"about": "At 25, 100, 250 and 400 °C, for crossing one copy of that saddle from the site that its barrier counts from, by transition-state theory with no tunnelling or recrossing. Every method takes RPBE's prefactors, which treat the adatom alone, on a held slab, as a quantum harmonic oscillator. The prefactors haven't been checked against measurements, and an error of 0.1 eV in a barrier changes a rate 49-fold at 25 °C and 5.6-fold at 400 °C.", "hopping, in the easiest direction": {"prefactor": "2.0e12, 2.0e12, 2.0e12, 2.0e12 (from vibrations of 2.0, 2.1 and 4.8 THz at the site, and 2.1 and 4.9 THz across the saddle)", "note": "The barrier is under 3 kT from 25 °C in r²SCAN+rVV10, and from 100 °C in RPBE. The motion is then no longer by separate hops, and the rate is only a scale.", "RPBE": "6.6e10, 1.3e11, 2.8e11, 4.4e11", "r²SCAN+rVV10": "1.4e11, 2.4e11, 4.3e11, 6.0e11"}}, "routes_in_RPBE": {"barrier for hopping, in the easiest direction": "Routes of this height span the whole plane. On the corrected potential one of them has 2 moves, of 1.5 and 1.5 Å, and advances by (1.3, -2.2) Å."}, "sites_and_saddles_in_RPBE": {"lowest site": {"place": "an hcp hollow (above an atom of the second layer)", "nearest_neighbours_A": "3 Co at 2.46", "height_over_the_clean_slab's_outermost_atom_A": 1.97, "most_displaced_atom_of_the_slab": "Co, by 0.03 Å", "adatom's_Bader_charge_e": 0.5, "adatom's_Hirshfeld_moment_muB_along_the_top_layer's": -4.19, "change_in_the_work_function_eV": -0.84, "atoms_around_the_adatom_A": "Cr 0.00 0.00 0.00; Co -1.28 -0.74 -1.96; Co 0.00 1.49 -1.96; Co 1.29 -0.74 -1.96; Co -2.50 1.45 -1.94; Co 0.00 -2.89 -1.94; Co 2.51 1.45 -1.94; Co 0.00 0.00 -3.93"}, "saddle of the hop": {"energy_over_the_lowest_site_eV": 0.087, "place": "0.3 Å from a bridge", "nearest_neighbours_A": "1 Co at 2.43, 1 Co at 2.44, 1 Co at 2.70", "height_over_the_clean_slab's_outermost_atom_A": 2.02, "most_displaced_atom_of_the_slab": "Co, by 0.05 Å", "adatom's_Bader_charge_e": 0.49, "adatom's_Hirshfeld_moment_muB_along_the_top_layer's": -4.3, "change_in_the_work_function_eV": -0.84, "adatom's_rough_share_of_the_motion_along_the_path": 0.97, "atoms_around_the_adatom_A": "Cr 0.00 0.00 0.00; Co -0.36 -1.27 -2.05; Co 0.93 0.96 -2.04; Co -1.58 0.92 -1.99; Co 2.15 -1.23 -1.99; Co -2.85 -1.24 -2.01; Co -0.34 3.11 -2.01; Co 0.92 -3.42 -2.02; Co 3.43 0.94 -2.02; Co 0.92 -0.52 -3.99"}}, "in_the_other_searches": {"r²SCAN+rVV10": {"lowest site": {"place": "an hcp hollow (above an atom of the second layer)", "nearest_neighbours_A": "3 Co at 2.48", "size_of_the_adatom's_moment_muB": 4.4}, "saddle of the easiest hop": {"place": "an fcc hollow (above no atom of the second layer)", "nearest_neighbours_A": "1 Co at 2.47, 1 Co at 2.48, 1 Co at 2.58", "size_of_the_adatom's_moment_muB": 4.48}}}, "clean_surface": {"work_function_eV": {"RPBE": 4.75, "r²SCAN+rVV10": 5.11}, "top_layer's_d_band_centre_from_the_Fermi_level_eV": {"RPBE": {"Co": -1.36}}, "largest_Hirshfeld_moment_of_an_atom_muB": {"RPBE": 1.77, "r²SCAN+rVV10": 1.87}}, "free_atom": {"moment_muB": {"RPBE": 6.0, "r²SCAN+rVV10": 6.0}}, "notes_on_the_results": {"doubts": ["At the saddle of the hop the curvature along the estimated path is +0.29 eV/Å² in r²SCAN+rVV10, so it may be a shallow dip beside a slightly higher saddle."]}, "run_times": ["r²SCAN+rVV10 relaxation of a bulk metal in the DFT code (2 atoms): 14 s on 8 vCPUs (AMD EPYC).", "r²SCAN+rVV10 relaxation of a clean slab (64 atoms): 1,000 s on 16 vCPUs (AMD EPYC).", "RPBE relaxation of a bulk metal in the DFT code (2 atoms): 13 s on 8 vCPUs (AMD EPYC).", "RPBE relaxation of a clean slab, 2 runs (64 atoms): 28 to 134 s each on 16 vCPUs (AMD EPYC).", "search for sites and paths on the learned potential PET-OMat-S v1.0.0 (65 atoms): 100 s on 8 vCPUs (AMD EPYC).", "RPBE single points that steer the search in the DFT code, 3 runs (65 atoms): 195 to 361 s each on 16 vCPUs (AMD EPYC, Intel Xeon).", "search for sites and paths on the learned potential PET-OMat-S v1.0.0, corrected to the DFT points so far, 5 runs (65 atoms): 78 to 343 s each on 8 vCPUs (AMD EPYC, Intel Xeon).", "RPBE points that settle a minimum, and its search for lower states, in the DFT code, 2 runs (65 atoms): 189 to 289 s each on 16 vCPUs (AMD EPYC, Intel Xeon).", "RPBE points that settle a saddle, and its search for lower states, in the DFT code (65 atoms): 511 s on 16 vCPUs (AMD EPYC).", "RPBE single point of a clean slab, with the search for lower states, in the DFT code (64 atoms): 142 s on 16 vCPUs (AMD EPYC).", "RPBE states of a free atom in the DFT code (1 atoms): 10 s on 8 vCPUs (AMD EPYC).", "RPBE single points for the adatom's vibrations in the DFT code, 2 runs (65 atoms): 275 to 357 s each on 16 vCPUs (Intel Xeon, Intel Xeon 6975P-C).", "r²SCAN+rVV10 single point of a clean slab, with the search for lower states, in the DFT code (64 atoms): 250 s on 16 vCPUs (AMD EPYC).", "r²SCAN+rVV10 states of a free atom in the DFT code (1 atoms): 31 s on 8 vCPUs (AMD EPYC).", "r²SCAN+rVV10 points that settle a minimum, and its search for lower states, in the DFT code, 2 runs (65 atoms): 546 to 1,453 s each on 16 vCPUs (AMD EPYC, Intel Xeon).", "r²SCAN+rVV10 points that settle a saddle, and its search for lower states, in the DFT code, 2 runs (65 atoms): 765 to 997 s each on 16 vCPUs (AMD EPYC).", "r²SCAN+rVV10 single points that steer the search in the DFT code (65 atoms): 356 s on 16 vCPUs (Intel Xeon)."]}